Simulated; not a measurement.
{"material": "In on AlN(10-10)", "family": "contacts to nitride semiconductors", "design": {"semiconductor": "AlN", "face": "(10-10)", "contact": "In"}, "name": "In on AlN(10-10)", "semiconductor": "AlN", "semiconductor_face": "(10-10)", "contact": "In", "contact_structure": "body-centred tetragonal", "contact_space_group": "I4/mmm", "spin": "none, so any magnetic order is left out", "terminating_element": null, "segregated_element": null, "method": "Periodic cells of alternating semiconductor and contact, each with two interfaces and its own orientation of the contact, which takes the strain. The learned potential PET-MAD chose each cell's endings and arrangement. Our DFT code then relaxed all but the semiconductor's middle in r²SCAN (PAW, 480 eV). A barrier joins r²SCAN's Fermi level to the bulk's HSE06 band edges through the electrostatic potential in that middle, with spin–orbit coupling in the valence edge. It and the interface energy are means of the cell's two interfaces. The interface energy is against the bulk semiconductor and the strained contact, whose strain energy is the learned potential's, at the chemical potentials given, which are in the middle of any range that is left free, and against the pure element for any added atoms. That with no reservoir has each cell at the potentials that favour it least, of those that the two crystals allow. A relaxation has settled once its forces are under 0.12 eV/Å and the next step promises under 0.03 eV, or once they are under 0.35 eV/Å and two steps have gained under 0.03 eV.", "check_against_measurements": {"summary": "This method failed its comparison with measurements on such contacts. Against published electron barriers of 13 contacts on GaN and AlN, it was 1.16 eV off (root mean square), though studies of n-type and p-type layers differ by more than that among themselves. Within one study, the difference between two contacts was 1.00 eV off, which is worse than the 0.42 eV of predicting none. AlGaN₂, BN, most compounds and interface energies are unchecked. That comparison came before the search was made to favour stoichiometric faces, and a rerun of most of its cases was still worse than predicting none. The calculated gaps of GaN and AlN are 3.15 and 5.61 eV, against a measured 3.43 (Liu et al., MRS Proceedings) and 6.02 (Physical Review B 82, 075208, 2010). So these values are this method's, and aren't known to be a real contact's.", "properties": {}}, "notes": ["every interface is clean and at 0 K; the search lets the outer 3 to 4 Å of each crystal mix, which for a reactive metal can take up most or all of the contact, as that may be only 11 Å thick", "the search is short and can miss the lowest arrangement, and the barriers have no image lowering or band bending", "the k-mesh is shifted to leave out the zone's centre, so states at a band's very edge aren't sampled; a negative barrier means that the Fermi level lies in the band, and its size is rough", "VASP supplied the band edges' small steps from the k-mesh to the true extrema, and the spin–orbit shift", "in choosing the cells, any more or less N than a stoichiometric face has was priced at whichever end of the semiconductor's range of chemical potentials favours it least"], "caution": "Some of these results are doubtful; see the notes after them.", "electron_barrier_eV": 2.39, "hole_barrier_eV": 3.22, "hse06_band_gap_eV": 5.61, "interface_energy_J_per_m2": 1.88, "interface_energy_with_no_reservoir_J_per_m2": 1.88, "values_are": "means over the cells", "cells_without_a_result": 0, "barrier_standard_error_eV": 0.14, "barrier_standard_error_is": "from the 0.27 eV by which such a contact's cells usually scatter", "chemical_potentials_against_the_elements_eV": {"Al": -1.63, "N": -1.63, "In": 0.0}, "cells": [{"contact_face": "(112)", "contact_strains_percent": [4.4, -4.9], "area_angstrom2": 46.3, "formula": "Al54In22N54", "electron_barrier_eV": 2.32, "hole_barrier_eV": 3.29, "interface_energy_J_per_m2": 1.83, "k_mesh": [6, 4, 1], "largest_force_eV_per_angstrom": 0.08, "relaxation_settled": true, "thickest_mixed_layer_angstrom": 0.0, "contact_atoms": 22, "contact_atoms_over_3.6_angstrom_from_the_semiconductors": 12, "structure_from_the_learned_potential": {"lattice_angstrom": [[3.106, 4.974, 0.0], [-6.212, 4.974, 0.0], [-1.638, 0.017, 37.272]], "species": ["In", "In", "In", "In", "In", "Al", "N", "Al", "N", "N", "Al", "N", "N", "Al", "N", "Al", "Al", "Al", "N", "N", "N", "Al", "Al", "N", "N", "N", "Al", "Al", "Al", "Al", "N", "Al", "N", "Al", "N", "Al", "N", "Al", "N", "Al", "N", "Al", "N", "Al", "N", "Al", "N", "Al", "N", "Al", "N", "Al", "N", "Al", "N", "Al", "N", "Al", "N", "Al", "N", "Al", "N", "Al", "N", "Al", "N", "Al", "N", "Al", "N", "Al", "N", "Al", "N", "Al", "N", "Al", "N", "Al", "N", "Al", "N", "Al", "N", "Al", "N", "Al", "N", "Al", "Al", "Al", "N", "N", "N", "Al", "N", "Al", "N", "N", "Al", "Al", "Al", "N", "Al", "N", "N", "Al", "N", "N", "Al", "N", "Al", "In", "In", "In", "In", "In", "In", "In", "In", "In", "In", "In", "In", "In", "In", "In", "In", "In"], "cartesian_positions_angstrom": [[-4.751, 5.074, -13.887], [-1.433, 5.127, -13.992], [-2.976, 2.444, -13.308], [-0.08, 2.517, -13.342], [-3.123, 7.591, -13.346], [-3.082, 9.913, -11.147], [-3.106, 3.095, -11.158], [-0.025, 4.934, -11.159], [0.007, 3.091, -11.157], [-3.114, 8.064, -11.159], [-3.114, 4.938, -11.14], [1.551, 5.574, -10.369], [-4.655, 5.581, -10.313], [-1.551, 2.495, -10.31], [-1.563, 5.581, -10.328], [-1.555, 7.472, -10.31], [-4.659, 7.473, -10.304], [1.552, 4.974, -8.506], [-1.554, 3.078, -8.525], [-1.555, 8.055, -8.523], [1.553, 3.086, -8.521], [-4.658, 4.972, -8.486], [-1.556, 4.971, -8.492], [-0.004, 0.6, -7.636], [0.0, 5.571, -7.638], [-3.106, 5.57, -7.627], [0.0, 2.498, -7.614], [-3.107, 7.47, -7.612], [-0.001, 7.469, -7.615], [-3.105, 4.985, -5.814], [-3.106, 3.087, -5.837], [-0.001, 0.012, -5.818], [-3.106, 8.063, -5.835], [0.001, 4.986, -5.818], [-0.0, 3.088, -5.836], [-1.553, 7.475, -4.931], [-1.553, 5.576, -4.931], [1.553, 2.501, -4.931], [-4.659, 5.576, -4.931], [-1.553, 2.501, -4.931], [1.553, 5.576, -4.931], [-1.553, 4.988, -3.138], [-1.553, 3.089, -3.138], [-4.659, 4.988, -3.138], [-1.553, 8.062, -3.138], [1.553, 4.988, -3.138], [1.553, 3.089, -3.138], [-3.106, 2.501, -2.242], [0.0, 5.576, -2.242], [-3.106, 7.475, -2.242], [-3.106, 5.576, -2.242], [0.0, 2.501, -2.242], [0.0, 0.602, -2.242], [0.0, 4.988, -0.448], [0.0, 3.089, -0.448], [-3.106, 4.988, -0.448], [-3.106, 3.089, -0.448], [0.0, 0.014, -0.448], [-3.106, 8.062, -0.448], [-1.553, 2.501, 0.448], [1.553, 5.576, 0.448], [-1.553, 7.475, 0.448], [-1.553, 5.576, 0.448], [1.553, 2.501, 0.448], [-4.659, 5.576, 0.448], [1.553, 4.988, 2.242], [1.553, 3.089, 2.242], [-1.553, 4.988, 2.242], [-1.553, 3.089, 2.242], [-4.659, 4.988, 2.242], [-1.553, 8.062, 2.242], [0.0, 2.501, 3.138], [0.0, 0.602, 3.138], [-3.106, 2.501, 3.138], [0.0, 5.576, 3.138], [-3.106, 7.475, 3.138], [-3.106, 5.576, 3.138], [0.0, 0.014, 4.931], [-3.106, 8.062, 4.931], [0.0, 4.988, 4.931], [0.0, 3.089, 4.931], [-3.106, 4.988, 4.931], [-3.106, 3.089, 4.931], [1.554, 2.5, 5.818], [-4.66, 5.576, 5.836], [-1.552, 2.498, 5.814], [1.552, 5.574, 5.836], [-1.554, 7.473, 5.818], [-1.553, 5.576, 5.835], [-1.552, 4.985, 7.612], [1.554, 4.983, 7.614], [-4.657, 4.986, 7.614], [-1.552, 3.086, 7.627], [1.555, 3.084, 7.639], [-1.555, 8.061, 7.636], [-0.002, 2.485, 8.492], [-3.104, 5.573, 8.521], [0.003, 7.459, 8.486], [0.001, 5.568, 8.524], [0.001, 0.593, 8.524], [-3.104, 7.462, 8.506], [-3.107, 4.988, 10.303], [0.0, 4.986, 10.311], [-0.008, 3.097, 10.325], [-3.101, 9.957, 10.31], [-3.096, 3.095, 10.312], [-3.104, 8.062, 10.371], [-1.557, 2.452, 11.14], [-4.651, 5.584, 11.153], [-1.561, 5.579, 11.155], [-4.683, 7.424, 11.155], [1.555, 5.583, 11.16], [-1.525, 7.427, 11.145], [-1.581, 5.119, 13.347], [-4.72, 5.073, 13.352], [1.709, 4.935, 13.311], [0.091, 2.679, 13.979], [-0.126, 7.584, 13.885], [-5.489, 7.923, 16.851], [-1.806, 1.076, 16.241], [-3.149, 6.367, 15.735], [-5.96, 4.805, 17.952], [-1.37, 4.883, 17.694], [-0.776, 8.267, 16.655], [2.269, 5.682, 20.605], [-2.792, 2.354, 19.288], [-4.52, 7.354, 19.592], [-0.126, 3.819, 21.545], [-2.349, 5.518, 20.42], [-1.752, 8.576, 21.007]]}, "structure_relaxed_in_r2scan": {"lattice_angstrom": [[3.106, 4.974, 0.0], [-6.212, 4.974, 0.0], [-1.401, -0.1, 36.934]], "species": ["In", "In", "In", "In", "In", "Al", "N", "Al", "N", "N", "Al", "N", "N", "Al", "N", "Al", "Al", "Al", "N", "N", "N", "Al", "Al", "N", "N", "N", "Al", "Al", "Al", "Al", "N", "Al", "N", "Al", "N", "Al", "N", "Al", "N", "Al", "N", "Al", "N", "Al", "N", "Al", "N", "Al", "N", "Al", "N", "Al", "N", "Al", "N", "Al", "N", "Al", "N", "Al", "N", "Al", "N", "Al", "N", "Al", "N", "Al", "N", "Al", "N", "Al", "N", "Al", "N", "Al", "N", "Al", "N", "Al", "N", "Al", "N", "Al", "N", "Al", "N", "Al", "N", "Al", "Al", "Al", "N", "N", "N", "Al", "N", "Al", "N", "N", "Al", "Al", "Al", "N", "Al", "N", "N", "Al", "N", "N", "Al", "N", "Al", "In", "In", "In", "In", "In", "In", "In", "In", "In", "In", "In", "In", "In", "In", "In", "In", "In"], "cartesian_positions_angstrom": [[-4.827, 5.179, -13.837], [-1.658, 5.208, -13.902], [-2.98, 2.364, -13.286], [-0.117, 2.653, -13.387], [-3.131, 7.693, -13.396], [-3.053, 9.925, -11.184], [-3.108, 3.102, -11.139], [-0.022, 4.969, -11.18], [0.009, 3.125, -11.153], [-3.11, 8.074, -11.154], [-3.107, 4.95, -11.171], [1.572, 5.585, -10.377], [-4.642, 5.591, -10.295], [-1.543, 2.51, -10.324], [-1.56, 5.586, -10.306], [-1.559, 7.477, -10.314], [-4.656, 7.485, -10.318], [1.559, 4.985, -8.534], [-1.55, 3.081, -8.514], [-1.553, 8.061, -8.508], [1.555, 3.094, -8.513], [-4.652, 4.981, -8.5], [-1.554, 4.978, -8.506], [-0.001, 0.604, -7.63], [0.007, 5.572, -7.635], [-3.102, 5.574, -7.616], [0.004, 2.504, -7.622], [-3.106, 7.476, -7.619], [0.001, 7.473, -7.623], [-3.105, 4.985, -5.822], [-3.106, 3.086, -5.828], [-0.002, 0.014, -5.829], [-3.106, 8.064, -5.826], [0.002, 4.988, -5.83], [0.0, 3.089, -5.828], [-1.553, 7.475, -4.931], [-1.553, 5.576, -4.931], [1.553, 2.501, -4.931], [-4.659, 5.576, -4.931], [-1.553, 2.501, -4.931], [1.553, 5.576, -4.931], [-1.553, 4.988, -3.138], [-1.553, 3.089, -3.138], [-4.659, 4.988, -3.138], [-1.553, 8.062, -3.138], [1.553, 4.988, -3.138], [1.553, 3.089, -3.138], [-3.106, 2.501, -2.242], [0.0, 5.576, -2.242], [-3.106, 7.475, -2.242], [-3.106, 5.576, -2.242], [0.0, 2.501, -2.242], [0.0, 0.602, -2.242], [0.0, 4.988, -0.448], [0.0, 3.089, -0.448], [-3.106, 4.988, -0.448], [-3.106, 3.089, -0.448], [0.0, 0.014, -0.448], [-3.106, 8.062, -0.448], [-1.553, 2.501, 0.448], [1.553, 5.576, 0.448], [-1.553, 7.475, 0.448], [-1.553, 5.576, 0.448], [1.553, 2.501, 0.448], [-4.659, 5.576, 0.448], [1.553, 4.988, 2.242], [1.553, 3.089, 2.242], [-1.553, 4.988, 2.242], [-1.553, 3.089, 2.242], [-4.659, 4.988, 2.242], [-1.553, 8.062, 2.242], [0.0, 2.501, 3.138], [0.0, 0.602, 3.138], [-3.106, 2.501, 3.138], [0.0, 5.576, 3.138], [-3.106, 7.475, 3.138], [-3.106, 5.576, 3.138], [0.0, 0.014, 4.931], [-3.106, 8.062, 4.931], [0.0, 4.988, 4.931], [0.0, 3.089, 4.931], [-3.106, 4.988, 4.931], [-3.106, 3.089, 4.931], [1.556, 2.499, 5.831], [-4.658, 5.574, 5.829], [-1.552, 2.497, 5.824], [1.554, 5.571, 5.83], [-1.553, 7.473, 5.83], [-1.552, 5.575, 5.828], [-1.546, 4.984, 7.621], [1.559, 4.981, 7.625], [-4.65, 4.986, 7.624], [-1.544, 3.082, 7.619], [1.565, 3.08, 7.638], [-1.547, 8.058, 7.633], [0.004, 2.485, 8.511], [-3.097, 5.572, 8.514], [0.013, 7.461, 8.506], [0.006, 5.566, 8.515], [0.007, 0.588, 8.517], [-3.093, 7.464, 8.534], [-3.092, 4.986, 10.318], [0.004, 4.978, 10.322], [0.0, 3.086, 10.315], [-3.087, 9.961, 10.326], [-3.077, 3.091, 10.305], [-3.075, 8.062, 10.373], [-1.543, 2.445, 11.184], [-4.638, 5.601, 11.148], [-1.548, 5.577, 11.158], [-4.666, 7.444, 11.181], [1.56, 5.569, 11.16], [-1.492, 7.43, 11.191], [-1.552, 5.175, 13.386], [-4.739, 5.144, 13.384], [1.734, 4.739, 13.284], [-0.123, 2.675, 13.933], [-0.182, 7.651, 13.87], [-5.645, 7.857, 16.779], [-2.004, 1.08, 16.026], [-3.177, 6.69, 15.485], [-6.259, 4.735, 17.932], [-1.515, 4.937, 17.4], [-0.966, 8.641, 16.471], [2.146, 6.068, 20.51], [-3.027, 2.313, 18.979], [-4.607, 7.358, 19.569], [-0.018, 4.118, 21.472], [-2.417, 5.456, 20.205], [-1.891, 8.612, 20.856]]}}, {"contact_face": "(110)", "contact_strains_percent": [1.6, -0.6], "area_angstrom2": 46.3, "formula": "Al54In22N54", "electron_barrier_eV": 2.63, "hole_barrier_eV": 2.98, "interface_energy_J_per_m2": 1.85, "k_mesh": [6, 4, 1], "largest_force_eV_per_angstrom": 0.108, "relaxation_settled": true, "thickest_mixed_layer_angstrom": 0.0, "contact_atoms": 22, "contact_atoms_over_3.6_angstrom_from_the_semiconductors": 12, "structure_from_the_learned_potential": {"lattice_angstrom": [[0.0, 4.974, 0.0], [-9.318, 0.0, 0.0], [-1.896, 2.077, 37.548]], "species": ["In", "In", "In", "In", "In", "Al", "N", "Al", "N", "N", "Al", "N", "Al", "N", "N", "Al", "Al", "Al", "N", "N", "N", "Al", "Al", "N", "N", "N", "Al", "Al", "Al", "Al", "N", "Al", "N", "Al", "N", "Al", "N", "Al", "N", "Al", "N", "Al", "N", "Al", "N", "Al", "N", "Al", "N", "Al", "N", "Al", "N", "Al", "N", "Al", "N", "Al", "N", "Al", "N", "Al", "N", "Al", "N", "Al", "N", "Al", "N", "Al", "N", "Al", "N", "Al", "N", "Al", "N", "Al", "N", "Al", "N", "Al", "N", "Al", "N", "Al", "N", "Al", "N", "Al", "Al", "Al", "N", "N", "N", "N", "Al", "Al", "N", "N", "Al", "Al", "Al", "Al", "N", "N", "N", "N", "N", "Al", "Al", "Al", "N", "In", "In", "In", "In", "In", "In", "In", "In", "In", "In", "In", "In", "In", "In", "In", "In", "In"], "cartesian_positions_angstrom": [[-1.744, 0.113, -13.992], [-7.59, 0.149, -13.975], [-6.126, 2.612, -13.335], [-0.016, 2.575, -13.391], [-3.198, 2.558, -13.31], [-3.084, 4.938, -11.146], [-0.001, 3.085, -11.186], [-6.24, 4.935, -11.142], [-3.11, 3.095, -11.136], [-6.209, 3.092, -11.134], [-9.318, 4.932, -11.145], [-4.661, 0.601, -10.363], [-4.66, 2.496, -10.299], [-1.542, 0.606, -10.323], [-7.78, 0.606, -10.32], [-1.549, 2.497, -10.311], [-7.77, 2.496, -10.312], [-4.659, 4.971, -8.505], [-4.66, 3.08, -8.516], [-7.77, 3.08, -8.521], [-1.55, 3.081, -8.522], [-1.55, 4.972, -8.49], [-7.77, 4.972, -8.488], [-3.108, 0.599, -7.638], [-6.211, 0.598, -7.638], [-9.319, 0.598, -7.624], [-3.106, 2.498, -7.614], [-6.214, 2.497, -7.613], [-0.001, 2.495, -7.611], [-6.211, 0.013, -5.818], [-6.213, 3.089, -5.834], [-3.106, 0.013, -5.819], [-3.105, 3.088, -5.835], [0.0, 0.01, -5.812], [-0.0, 3.087, -5.833], [-7.765, 2.501, -4.931], [-7.765, 0.602, -4.931], [-4.659, 2.501, -4.931], [-4.659, 0.602, -4.931], [-1.553, 2.501, -4.931], [-1.553, 0.602, -4.931], [-4.659, 0.014, -3.138], [-4.659, 3.089, -3.138], [-1.553, 0.014, -3.138], [-1.553, 3.089, -3.138], [-7.765, 0.014, -3.138], [-7.765, 3.089, -3.138], [-6.212, 2.501, -2.242], [-6.212, 0.602, -2.242], [-3.106, 2.501, -2.242], [-3.106, 0.602, -2.242], [0.0, 2.501, -2.242], [0.0, 0.602, -2.242], [-3.106, 0.014, -0.448], [-3.106, 3.089, -0.448], [0.0, 0.014, -0.448], [0.0, 3.089, -0.448], [-6.212, 0.014, -0.448], [-6.212, 3.089, -0.448], [-4.659, 2.501, 0.448], [-4.659, 0.602, 0.448], [-1.553, 2.501, 0.448], [-1.553, 0.602, 0.448], [-7.765, 2.501, 0.448], [-7.765, 0.602, 0.448], [-1.553, 0.014, 2.242], [-1.553, 3.089, 2.242], [-7.765, 0.014, 2.242], [-7.765, 3.089, 2.242], [-4.659, 0.014, 2.242], [-4.659, 3.089, 2.242], [-3.106, 2.501, 3.138], [-3.106, 0.602, 3.138], [0.0, 2.501, 3.138], [0.0, 0.602, 3.138], [-6.212, 2.501, 3.138], [-6.212, 0.602, 3.138], [0.0, 0.014, 4.931], [0.0, 3.089, 4.931], [-6.212, 0.014, 4.931], [-6.212, 3.089, 4.931], [-3.106, 0.014, 4.931], [-3.106, 3.089, 4.931], [-1.553, 2.498, 5.812], [-1.553, 0.601, 5.833], [-7.764, 2.5, 5.818], [-7.766, 0.602, 5.835], [-4.66, 2.5, 5.818], [-4.658, 0.602, 5.835], [-1.553, 4.984, 7.612], [-7.765, 4.986, 7.615], [-4.657, 4.986, 7.615], [-1.551, 3.087, 7.622], [-4.66, 3.086, 7.637], [-7.762, 3.087, 7.637], [-6.211, 0.597, 8.517], [-0.002, 2.488, 8.487], [-3.1, 2.488, 8.487], [-3.102, 0.598, 8.522], [-0.003, 0.597, 8.522], [-6.211, 2.488, 8.507], [-6.21, 4.985, 10.303], [-3.101, 4.986, 10.314], [-0.002, 4.986, 10.314], [-0.011, 3.096, 10.317], [-3.091, 3.096, 10.317], [-6.21, 3.091, 10.368], [-4.662, 0.61, 11.135], [-7.76, 0.61, 11.136], [-4.631, 2.454, 11.141], [-7.79, 2.454, 11.142], [-1.552, 2.449, 11.141], [-1.552, 0.602, 11.183], [-4.751, 0.204, 13.347], [-7.673, 0.212, 13.348], [-1.551, 0.202, 13.404], [-9.142, 2.726, 13.911], [-3.281, 2.719, 13.908], [-6.24, 0.272, 16.332], [-1.593, 0.493, 16.633], [-3.688, 3.029, 16.728], [-8.822, 2.983, 16.744], [-1.6, 2.866, 19.049], [-8.515, 0.376, 18.843], [-6.26, 2.704, 18.427], [-3.986, 0.433, 18.844], [-4.258, 2.932, 20.82], [-1.59, 0.432, 21.084], [-8.321, 2.854, 20.928], [-6.33, 0.368, 21.37]]}, "structure_relaxed_in_r2scan": {"lattice_angstrom": [[0.0, 4.974, 0.0], [-9.318, 0.0, 0.0], [-1.667, 2.278, 37.76]], "species": ["In", "In", "In", "In", "In", "Al", "N", "Al", "N", "N", "Al", "N", "Al", "N", "N", "Al", "Al", "Al", "N", "N", "N", "Al", "Al", "N", "N", "N", "Al", "Al", "Al", "Al", "N", "Al", "N", "Al", "N", "Al", "N", "Al", "N", "Al", "N", "Al", "N", "Al", "N", "Al", "N", "Al", "N", "Al", "N", "Al", "N", "Al", "N", "Al", "N", "Al", "N", "Al", "N", "Al", "N", "Al", "N", "Al", "N", "Al", "N", "Al", "N", "Al", "N", "Al", "N", "Al", "N", "Al", "N", "Al", "N", "Al", "N", "Al", "N", "Al", "N", "Al", "N", "Al", "Al", "Al", "N", "N", "N", "N", "Al", "Al", "N", "N", "Al", "Al", "Al", "Al", "N", "N", "N", "N", "N", "Al", "Al", "Al", "N", "In", "In", "In", "In", "In", "In", "In", "In", "In", "In", "In", "In", "In", "In", "In", "In", "In"], "cartesian_positions_angstrom": [[-1.843, 0.171, -14.036], [-7.455, 0.167, -14.039], [-6.089, 2.625, -13.332], [0.005, 2.634, -13.459], [-3.222, 2.63, -13.339], [-3.076, 4.962, -11.186], [0.002, 3.108, -11.173], [-6.238, 4.963, -11.188], [-3.105, 3.122, -11.106], [-6.209, 3.122, -11.103], [-9.316, 4.947, -11.162], [-4.657, 0.619, -10.366], [-4.657, 2.517, -10.305], [-1.536, 0.621, -10.316], [-7.778, 0.621, -10.315], [-1.545, 2.515, -10.322], [-7.769, 2.515, -10.32], [-4.658, 4.983, -8.537], [-4.658, 3.09, -8.497], [-7.77, 3.09, -8.504], [-1.546, 3.09, -8.504], [-1.549, 4.983, -8.511], [-7.767, 4.983, -8.51], [-3.108, 0.604, -7.633], [-6.208, 0.604, -7.633], [-9.317, 0.604, -7.617], [-3.103, 2.505, -7.623], [-6.213, 2.505, -7.623], [0.001, 2.503, -7.617], [-6.21, 0.014, -5.834], [-6.213, 3.089, -5.824], [-3.107, 0.014, -5.834], [-3.105, 3.089, -5.824], [0.0, 0.012, -5.826], [-0.0, 3.089, -5.82], [-7.765, 2.501, -4.931], [-7.765, 0.602, -4.931], [-4.659, 2.501, -4.931], [-4.659, 0.602, -4.931], [-1.553, 2.501, -4.931], [-1.553, 0.602, -4.931], [-4.659, 0.014, -3.138], [-4.659, 3.089, -3.138], [-1.553, 0.014, -3.138], [-1.553, 3.089, -3.138], [-7.765, 0.014, -3.138], [-7.765, 3.089, -3.138], [-6.212, 2.501, -2.242], [-6.212, 0.602, -2.242], [-3.106, 2.501, -2.242], [-3.106, 0.602, -2.242], [0.0, 2.501, -2.242], [0.0, 0.602, -2.242], [-3.106, 0.014, -0.448], [-3.106, 3.089, -0.448], [0.0, 0.014, -0.448], [0.0, 3.089, -0.448], [-6.212, 0.014, -0.448], [-6.212, 3.089, -0.448], [-4.659, 2.501, 0.448], [-4.659, 0.602, 0.448], [-1.553, 2.501, 0.448], [-1.553, 0.602, 0.448], [-7.765, 2.501, 0.448], [-7.765, 0.602, 0.448], [-1.553, 0.014, 2.242], [-1.553, 3.089, 2.242], [-7.765, 0.014, 2.242], [-7.765, 3.089, 2.242], [-4.659, 0.014, 2.242], [-4.659, 3.089, 2.242], [-3.106, 2.501, 3.138], [-3.106, 0.602, 3.138], [0.0, 2.501, 3.138], [0.0, 0.602, 3.138], [-6.212, 2.501, 3.138], [-6.212, 0.602, 3.138], [0.0, 0.014, 4.931], [0.0, 3.089, 4.931], [-6.212, 0.014, 4.931], [-6.212, 3.089, 4.931], [-3.106, 0.014, 4.931], [-3.106, 3.089, 4.931], [-1.553, 2.498, 5.824], [-1.553, 0.601, 5.82], [-7.763, 2.499, 5.832], [-7.766, 0.601, 5.824], [-4.66, 2.499, 5.832], [-4.658, 0.601, 5.824], [-1.554, 4.986, 7.615], [-7.767, 4.989, 7.622], [-4.658, 4.989, 7.622], [-1.554, 3.087, 7.614], [-4.664, 3.087, 7.631], [-7.762, 3.087, 7.631], [-6.213, 0.599, 8.497], [-0.004, 2.492, 8.506], [-3.103, 2.492, 8.506], [-3.102, 0.6, 8.5], [-0.006, 0.6, 8.501], [-6.213, 2.492, 8.534], [-6.214, 4.997, 10.307], [-3.102, 4.995, 10.316], [-0.007, 4.995, 10.317], [-0.017, 3.103, 10.311], [-3.093, 3.103, 10.309], [-6.214, 3.1, 10.366], [-4.661, 0.628, 11.101], [-7.766, 0.628, 11.103], [-4.631, 2.466, 11.175], [-7.796, 2.465, 11.174], [-1.555, 2.453, 11.154], [-1.555, 0.615, 11.158], [-4.781, 0.224, 13.359], [-7.649, 0.232, 13.365], [-1.555, 0.229, 13.453], [-9.031, 2.743, 13.998], [-3.403, 2.736, 13.989], [-6.263, 0.149, 16.624], [-1.598, 0.613, 16.716], [-3.73, 3.139, 16.815], [-8.794, 3.146, 16.835], [-1.618, 2.767, 19.062], [-8.651, 0.476, 18.92], [-6.262, 2.589, 18.574], [-3.892, 0.462, 18.904], [-4.138, 2.974, 20.947], [-1.629, 0.327, 21.083], [-8.431, 2.977, 20.96], [-6.281, 0.38, 21.039]]}}, {"contact_face": "(101)", "contact_strains_percent": [4.2, 2.2], "area_angstrom2": 30.9, "formula": "Al36In20N36", "electron_barrier_eV": 2.32, "hole_barrier_eV": 3.29, "interface_energy_J_per_m2": 1.88, "k_mesh": [6, 6, 1], "largest_force_eV_per_angstrom": 0.085, "relaxation_settled": true, "thickest_mixed_layer_angstrom": 0.0, "contact_atoms": 20, "contact_atoms_over_3.6_angstrom_from_the_semiconductors": 14, "structure_from_the_learned_potential": {"lattice_angstrom": [[3.106, 4.974, 0.0], [-3.106, 4.974, 0.0], [-0.67, 2.492, 41.457]], "species": ["In", "In", "In", "In", "In", "In", "In", "Al", "Al", "N", "N", "N", "N", "Al", "Al", "Al", "N", "N", "Al", "N", "N", "Al", "Al", "Al", "N", "Al", "N", "Al", "N", "Al", "N", "Al", "N", "Al", "N", "Al", "N", "Al", "N", "Al", "N", "Al", "N", "Al", "N", "Al", "N", "Al", "N", "Al", "N", "Al", "N", "Al", "N", "Al", "N", "Al", "N", "Al", "N", "Al", "N", "Al", "Al", "N", "N", "Al", "N", "N", "Al", "Al", "Al", "N", "N", "N", "N", "Al", "Al", "In", "In", "In", "In", "In", "In", "In", "In", "In", "In", "In", "In", "In"], "cartesian_positions_angstrom": [[1.54, 5.046, -16.885], [-1.605, 6.846, -16.896], [-1.602, 3.264, -16.912], [-1.566, 5.071, -14.385], [1.541, 5.15, -13.957], [-0.026, 7.591, -13.362], [0.016, 2.616, -13.362], [0.016, 4.933, -11.142], [-0.017, 9.906, -11.141], [0.001, 8.063, -11.158], [-0.004, 3.09, -11.158], [-1.554, 5.577, -10.363], [1.552, 5.582, -10.315], [-1.554, 7.469, -10.313], [1.552, 7.474, -10.306], [-1.553, 4.974, -8.5], [1.552, 3.078, -8.526], [-1.554, 3.086, -8.523], [1.552, 4.969, -8.486], [0.001, 0.599, -7.635], [-0.003, 5.572, -7.635], [0.0, 7.472, -7.614], [-0.001, 2.498, -7.614], [-0.001, 4.986, -5.816], [-0.0, 3.088, -5.837], [0.001, 0.012, -5.816], [-0.0, 8.062, -5.837], [-1.553, 2.501, -4.931], [1.553, 5.576, -4.931], [1.553, 2.501, -4.931], [-1.553, 5.576, -4.931], [1.553, 4.988, -3.138], [1.553, 3.089, -3.138], [-1.553, 4.988, -3.138], [-1.553, 3.089, -3.138], [0.0, 2.501, -2.242], [0.0, 0.602, -2.242], [0.0, 7.475, -2.242], [0.0, 5.576, -2.242], [0.0, 0.014, -0.448], [0.0, 8.062, -0.448], [0.0, 4.988, -0.448], [0.0, 3.089, -0.448], [1.553, 2.501, 0.448], [-1.553, 5.576, 0.448], [-1.553, 2.501, 0.448], [1.553, 5.576, 0.448], [-1.553, 4.988, 2.242], [-1.553, 3.089, 2.242], [1.553, 4.988, 2.242], [1.553, 3.089, 2.242], [0.0, 7.475, 3.138], [0.0, 5.576, 3.138], [0.0, 2.501, 3.138], [0.0, 0.602, 3.138], [0.0, 4.988, 4.931], [0.0, 3.089, 4.931], [0.0, 0.014, 4.931], [0.0, 8.062, 4.931], [-1.552, 2.5, 5.816], [1.552, 5.576, 5.837], [1.552, 2.5, 5.816], [-1.553, 5.576, 5.837], [-1.553, 4.986, 7.614], [1.554, 4.986, 7.614], [1.552, 3.087, 7.635], [-1.55, 3.087, 7.635], [0.001, 7.457, 8.486], [0.0, 0.601, 8.522], [0.0, 5.565, 8.525], [0.001, 2.489, 8.501], [0.001, 9.962, 10.306], [0.001, 4.984, 10.312], [0.001, 8.071, 10.313], [0.0, 3.092, 10.364], [-1.555, 5.58, 11.157], [1.556, 5.579, 11.158], [-1.536, 7.423, 11.142], [1.535, 7.422, 11.142], [1.532, 5.122, 13.364], [-1.532, 5.127, 13.364], [0.003, 7.66, 13.949], [-0.002, 2.607, 14.383], [0.03, 0.798, 16.922], [0.035, 4.376, 16.903], [-0.009, 7.546, 16.875], [-1.732, 4.186, 19.478], [1.292, 2.592, 19.376], [1.385, 5.935, 19.513], [2.598, 4.197, 21.98], [-0.42, 2.598, 22.084], [-0.525, 5.94, 21.953]]}, "structure_relaxed_in_r2scan": {"lattice_angstrom": [[3.106, 4.974, 0.0], [-3.106, 4.974, 0.0], [-0.958, 2.492, 42.245]], "species": ["In", "In", "In", "In", "In", "In", "In", "Al", "Al", "N", "N", "N", "N", "Al", "Al", "Al", "N", "N", "Al", "N", "N", "Al", "Al", "Al", "N", "Al", "N", "Al", "N", "Al", "N", "Al", "N", "Al", "N", "Al", "N", "Al", "N", "Al", "N", "Al", "N", "Al", "N", "Al", "N", "Al", "N", "Al", "N", "Al", "N", "Al", "N", "Al", "N", "Al", "N", "Al", "N", "Al", "N", "Al", "Al", "N", "N", "Al", "N", "N", "Al", "Al", "Al", "N", "N", "N", "N", "Al", "Al", "In", "In", "In", "In", "In", "In", "In", "In", "In", "In", "In", "In", "In"], "cartesian_positions_angstrom": [[1.453, 5.102, -16.949], [-1.636, 6.884, -17.3], [-1.633, 3.277, -17.347], [-1.619, 5.054, -14.784], [1.498, 5.163, -13.969], [-0.047, 7.609, -13.365], [0.01, 2.609, -13.358], [0.037, 4.952, -11.169], [-0.032, 9.93, -11.172], [0.001, 8.087, -11.135], [-0.005, 3.11, -11.132], [-1.55, 5.583, -10.368], [1.554, 5.597, -10.285], [-1.553, 7.478, -10.318], [1.551, 7.49, -10.303], [-1.552, 4.985, -8.524], [1.553, 3.08, -8.507], [-1.554, 3.096, -8.501], [1.554, 4.976, -8.495], [0.004, 0.602, -7.626], [-0.003, 5.576, -7.626], [0.001, 7.476, -7.616], [-0.002, 2.503, -7.617], [-0.002, 4.986, -5.826], [0.0, 3.089, -5.825], [0.002, 0.013, -5.826], [-0.0, 8.062, -5.825], [-1.553, 2.501, -4.931], [1.553, 5.576, -4.931], [1.553, 2.501, -4.931], [-1.553, 5.576, -4.931], [1.553, 4.988, -3.138], [1.553, 3.089, -3.138], [-1.553, 4.988, -3.138], [-1.553, 3.089, -3.138], [0.0, 2.501, -2.242], [0.0, 0.602, -2.242], [0.0, 7.475, -2.242], [0.0, 5.576, -2.242], [0.0, 0.014, -0.448], [0.0, 8.062, -0.448], [0.0, 4.988, -0.448], [0.0, 3.089, -0.448], [1.553, 2.501, 0.448], [-1.553, 5.576, 0.448], [-1.553, 2.501, 0.448], [1.553, 5.576, 0.448], [-1.553, 4.988, 2.242], [-1.553, 3.089, 2.242], [1.553, 4.988, 2.242], [1.553, 3.089, 2.242], [0.0, 7.475, 3.138], [0.0, 5.576, 3.138], [0.0, 2.501, 3.138], [0.0, 0.602, 3.138], [0.0, 4.988, 4.931], [0.0, 3.089, 4.931], [0.0, 0.014, 4.931], [0.0, 8.062, 4.931], [-1.551, 2.499, 5.824], [1.553, 5.576, 5.824], [1.551, 2.5, 5.824], [-1.553, 5.576, 5.823], [-1.554, 4.99, 7.614], [1.555, 4.99, 7.615], [1.548, 3.09, 7.624], [-1.55, 3.09, 7.623], [-0.001, 7.464, 8.492], [0.002, 0.611, 8.497], [0.0, 5.568, 8.503], [-0.001, 2.5, 8.52], [0.004, 9.978, 10.298], [0.001, 4.993, 10.313], [-0.002, 8.086, 10.28], [-0.005, 3.098, 10.363], [-1.553, 5.605, 11.129], [1.559, 5.598, 11.124], [-1.523, 7.448, 11.163], [1.515, 7.44, 11.166], [1.552, 5.102, 13.349], [-1.497, 5.141, 13.358], [0.083, 7.661, 13.926], [0.078, 2.58, 14.722], [0.248, 0.744, 17.2], [0.243, 4.45, 17.162], [0.131, 7.584, 16.875], [-1.622, 4.145, 19.74], [1.482, 2.61, 19.575], [1.498, 5.999, 19.756], [2.343, 4.165, 22.327], [-0.824, 2.614, 22.533], [-0.763, 5.99, 22.311]]}}, {"contact_face": "(001)", "contact_strains_percent": [2.2, -4.2], "area_angstrom2": 61.8, "formula": "Al72In39N72", "electron_barrier_eV": 2.27, "hole_barrier_eV": 3.33, "interface_energy_J_per_m2": 1.94, "k_mesh": [4, 4, 1], "largest_force_eV_per_angstrom": 0.074, "relaxation_settled": true, "thickest_mixed_layer_angstrom": 0.0, "contact_atoms": 39, "contact_atoms_over_3.6_angstrom_from_the_semiconductors": 24, "structure_from_the_learned_potential": {"lattice_angstrom": [[6.212, 0.0, 0.0], [0.0, 9.947, 0.0], [-3.116, -2.658, 41.086]], "species": ["In", "In", "In", "In", "In", "In", "In", "In", "In", "In", "In", "In", "In", "N", "N", "Al", "Al", "Al", "Al", "N", "N", "N", "N", "N", "Al", "Al", "N", "Al", "Al", "N", "N", "Al", "Al", "Al", "Al", "N", "N", "N", "N", "N", "N", "Al", "Al", "Al", "Al", "Al", "N", "Al", "N", "Al", "N", "Al", "N", "Al", "N", "Al", "N", "Al", "N", "Al", "N", "Al", "N", "Al", "N", "Al", "N", "Al", "N", "Al", "N", "Al", "N", "Al", "N", "Al", "N", "Al", "N", "Al", "N", "Al", "N", "Al", "N", "Al", "N", "Al", "N", "Al", "N", "Al", "N", "Al", "N", "Al", "N", "Al", "N", "Al", "N", "Al", "N", "Al", "N", "Al", "N", "Al", "N", "Al", "N", "Al", "N", "Al", "N", "Al", "N", "Al", "N", "Al", "N", "Al", "N", "Al", "N", "Al", "Al", "Al", "Al", "N", "N", "N", "N", "N", "N", "Al", "Al", "Al", "Al", "N", "N", "Al", "Al", "Al", "Al", "N", "N", "N", "N", "N", "N", "Al", "Al", "Al", "Al", "N", "N", "In", "In", "In", "In", "In", "In", "In", "In", "In", "In", "In", "In", "In", "In", "In", "In", "In", "In", "In", "In", "In", "In", "In", "In", "In", "In"], "cartesian_positions_angstrom": [[4.663, 0.242, -16.869], [1.558, 0.221, -16.806], [1.574, 3.54, -16.673], [1.565, 6.841, -16.628], [4.67, 6.834, -16.498], [4.679, 3.584, -16.387], [1.547, 5.21, -13.983], [4.656, 0.188, -13.976], [1.553, 0.184, -13.908], [3.149, 2.796, -13.417], [6.163, 2.792, -13.413], [6.135, 7.5, -13.325], [3.186, 7.492, -13.323], [3.108, 3.093, -11.175], [6.207, 3.093, -11.173], [3.104, 9.896, -11.145], [-0.0, 9.896, -11.144], [0.018, 4.94, -11.144], [3.083, 4.939, -11.14], [3.106, 8.055, -11.137], [6.21, 8.055, -11.138], [4.657, 5.572, -10.36], [4.657, 0.604, -10.341], [1.551, 0.602, -10.338], [1.552, 2.493, -10.331], [4.658, 2.497, -10.324], [1.55, 5.58, -10.308], [4.658, 7.464, -10.295], [1.552, 7.469, -10.295], [1.552, 3.076, -8.534], [4.658, 3.079, -8.532], [4.658, 4.969, -8.502], [4.658, 9.945, -8.495], [1.552, 9.948, -8.492], [1.552, 4.967, -8.486], [4.658, 8.052, -8.513], [1.552, 8.057, -8.511], [3.107, 5.569, -7.632], [6.208, 5.57, -7.632], [3.106, 0.599, -7.632], [6.21, 0.599, -7.632], [6.211, 2.496, -7.621], [3.106, 2.496, -7.621], [3.105, 7.469, -7.61], [-0.0, 7.469, -7.61], [3.106, 0.013, -5.815], [3.106, 8.062, -5.833], [3.107, 4.985, -5.815], [3.106, 3.088, -5.839], [6.212, 0.013, -5.815], [6.212, 8.062, -5.833], [6.211, 4.985, -5.815], [6.212, 3.088, -5.839], [1.553, 7.475, -4.931], [1.553, 5.576, -4.931], [1.553, 2.501, -4.931], [1.553, 0.602, -4.931], [4.659, 7.475, -4.931], [4.659, 5.576, -4.931], [4.659, 2.501, -4.931], [4.659, 0.602, -4.931], [4.659, 0.014, -3.138], [4.659, 8.062, -3.138], [4.659, 4.988, -3.138], [4.659, 3.089, -3.138], [1.553, 0.014, -3.138], [1.553, 8.062, -3.138], [1.553, 4.988, -3.138], [1.553, 3.089, -3.138], [3.106, 7.475, -2.242], [3.106, 5.576, -2.242], [3.106, 2.501, -2.242], [3.106, 0.602, -2.242], [6.212, 7.475, -2.242], [6.212, 5.576, -2.242], [6.212, 2.501, -2.242], [6.212, 0.602, -2.242], [6.212, 0.014, -0.448], [6.212, 8.062, -0.448], [6.212, 4.988, -0.448], [6.212, 3.089, -0.448], [3.106, 0.014, -0.448], [3.106, 8.062, -0.448], [3.106, 4.988, -0.448], [3.106, 3.089, -0.448], [4.659, 7.475, 0.448], [4.659, 5.576, 0.448], [4.659, 2.501, 0.448], [4.659, 0.602, 0.448], [1.553, 7.475, 0.448], [1.553, 5.576, 0.448], [1.553, 2.501, 0.448], [1.553, 0.602, 0.448], [1.553, 0.014, 2.242], [1.553, 8.062, 2.242], [1.553, 4.988, 2.242], [1.553, 3.089, 2.242], [4.659, 0.014, 2.242], [4.659, 8.062, 2.242], [4.659, 4.988, 2.242], [4.659, 3.089, 2.242], [6.212, 7.475, 3.138], [6.212, 5.576, 3.138], [6.212, 2.501, 3.138], [6.212, 0.602, 3.138], [3.106, 7.475, 3.138], [3.106, 5.576, 3.138], [3.106, 2.501, 3.138], [3.106, 0.602, 3.138], [3.106, 0.014, 4.931], [3.106, 8.062, 4.931], [3.106, 4.988, 4.931], [3.106, 3.089, 4.931], [6.212, 0.014, 4.931], [6.212, 8.062, 4.931], [6.212, 4.988, 4.931], [6.212, 3.089, 4.931], [1.553, 7.472, 5.814], [1.553, 5.576, 5.839], [1.553, 2.5, 5.814], [1.553, 0.602, 5.834], [4.659, 7.472, 5.814], [4.658, 5.576, 5.839], [4.659, 2.5, 5.814], [4.658, 0.602, 5.834], [4.66, 9.956, 7.61], [1.554, 9.956, 7.61], [1.554, 4.982, 7.617], [4.66, 4.982, 7.617], [1.554, 3.085, 7.633], [4.66, 3.085, 7.633], [1.554, 8.057, 7.634], [4.66, 8.057, 7.634], [0.0, 0.593, 8.516], [3.106, 0.593, 8.516], [3.107, 7.455, 8.492], [0.001, 7.456, 8.492], [0.001, 2.485, 8.493], [3.107, 2.485, 8.493], [6.212, 5.566, 8.53], [3.106, 5.565, 8.53], [3.107, 9.953, 10.298], [0.002, 9.953, 10.298], [0.002, 4.98, 10.318], [3.107, 4.98, 10.317], [3.108, 8.061, 10.338], [0.002, 3.089, 10.339], [3.108, 3.089, 10.339], [0.002, 8.06, 10.341], [4.66, 0.594, 11.141], [1.554, 0.593, 11.141], [4.659, 7.418, 11.14], [1.555, 7.418, 11.141], [1.554, 2.438, 11.146], [4.66, 2.438, 11.146], [4.659, 5.576, 11.17], [1.554, 5.576, 11.171], [1.55, 0.139, 13.343], [4.66, 0.139, 13.343], [4.658, 5.141, 13.381], [1.552, 5.14, 13.381], [6.207, 2.658, 14.038], [3.101, 2.655, 14.038], [3.101, 7.638, 14.186], [6.207, 7.632, 14.207], [3.108, 5.822, 16.845], [-0.004, 5.814, 16.858], [3.114, 9.197, 16.867], [0.005, 9.197, 16.879], [-0.002, 2.516, 16.95], [3.111, 2.519, 16.95], [1.558, 4.189, 19.353], [1.562, 0.878, 19.38], [1.557, 7.504, 19.366], [4.662, 4.176, 19.403], [4.667, 0.889, 19.406], [4.661, 7.51, 19.367], [0.009, 5.823, 21.934], [0.017, 2.546, 21.958], [0.015, 9.202, 21.92], [3.11, 5.822, 21.938], [3.099, 2.546, 21.96], [3.108, 9.203, 21.926]]}, "structure_relaxed_in_r2scan": {"lattice_angstrom": [[6.212, 0.0, 0.0], [0.0, 9.947, 0.0], [-3.08, -2.653, 40.594]], "species": ["In", "In", "In", "In", "In", "In", "In", "In", "In", "In", "In", "In", "In", "N", "N", "Al", "Al", "Al", "Al", "N", "N", "N", "N", "N", "Al", "Al", "N", "Al", "Al", "N", "N", "Al", "Al", "Al", "Al", "N", "N", "N", "N", "N", "N", "Al", "Al", "Al", "Al", "Al", "N", "Al", "N", "Al", "N", "Al", "N", "Al", "N", "Al", "N", "Al", "N", "Al", "N", "Al", "N", "Al", "N", "Al", "N", "Al", "N", "Al", "N", "Al", "N", "Al", "N", "Al", "N", "Al", "N", "Al", "N", "Al", "N", "Al", "N", "Al", "N", "Al", "N", "Al", "N", "Al", "N", "Al", "N", "Al", "N", "Al", "N", "Al", "N", "Al", "N", "Al", "N", "Al", "N", "Al", "N", "Al", "N", "Al", "N", "Al", "N", "Al", "N", "Al", "N", "Al", "N", "Al", "N", "Al", "N", "Al", "Al", "Al", "Al", "N", "N", "N", "N", "N", "N", "Al", "Al", "Al", "Al", "N", "N", "Al", "Al", "Al", "Al", "N", "N", "N", "N", "N", "N", "Al", "Al", "Al", "Al", "N", "N", "In", "In", "In", "In", "In", "In", "In", "In", "In", "In", "In", "In", "In", "In", "In", "In", "In", "In", "In", "In", "In", "In", "In", "In", "In", "In"], "cartesian_positions_angstrom": [[4.673, 0.322, -16.791], [1.569, 0.175, -16.817], [1.596, 3.434, -16.667], [1.581, 6.796, -16.555], [4.684, 6.723, -16.421], [4.694, 3.586, -16.145], [1.538, 5.158, -14.017], [4.657, 0.081, -13.941], [1.56, 0.093, -13.923], [3.141, 2.678, -13.429], [6.177, 2.662, -13.424], [6.124, 7.449, -13.284], [3.201, 7.429, -13.279], [3.11, 3.127, -11.186], [6.207, 3.126, -11.186], [3.106, 9.923, -11.182], [-0.004, 9.924, -11.181], [0.018, 4.979, -11.194], [3.089, 4.979, -11.192], [3.107, 8.085, -11.101], [6.211, 8.086, -11.101], [4.66, 5.588, -10.354], [4.657, 0.626, -10.332], [1.552, 0.626, -10.338], [1.553, 2.521, -10.35], [4.658, 2.522, -10.341], [1.553, 5.595, -10.314], [4.659, 7.485, -10.288], [1.553, 7.489, -10.289], [1.553, 3.089, -8.531], [4.659, 3.092, -8.528], [4.659, 4.982, -8.527], [4.658, 9.961, -8.516], [1.552, 9.964, -8.518], [1.553, 4.981, -8.513], [4.659, 8.065, -8.491], [1.553, 8.071, -8.491], [3.108, 5.577, -7.631], [6.21, 5.577, -7.631], [3.106, 0.608, -7.63], [6.211, 0.608, -7.63], [6.212, 2.506, -7.631], [3.106, 2.506, -7.631], [3.105, 7.479, -7.611], [0.001, 7.479, -7.611], [3.106, 0.016, -5.829], [3.106, 8.064, -5.822], [3.107, 4.986, -5.83], [3.106, 3.089, -5.833], [6.212, 0.016, -5.829], [6.212, 8.064, -5.822], [6.211, 4.986, -5.83], [6.212, 3.089, -5.833], [1.553, 7.475, -4.931], [1.553, 5.576, -4.931], [1.553, 2.501, -4.931], [1.553, 0.602, -4.931], [4.659, 7.475, -4.931], [4.659, 5.576, -4.931], [4.659, 2.501, -4.931], [4.659, 0.602, -4.931], [4.659, 0.014, -3.138], [4.659, 8.062, -3.138], [4.659, 4.988, -3.138], [4.659, 3.089, -3.138], [1.553, 0.014, -3.138], [1.553, 8.062, -3.138], [1.553, 4.988, -3.138], [1.553, 3.089, -3.138], [3.106, 7.475, -2.242], [3.106, 5.576, -2.242], [3.106, 2.501, -2.242], [3.106, 0.602, -2.242], [6.212, 7.475, -2.242], [6.212, 5.576, -2.242], [6.212, 2.501, -2.242], [6.212, 0.602, -2.242], [6.212, 0.014, -0.448], [6.212, 8.062, -0.448], [6.212, 4.988, -0.448], [6.212, 3.089, -0.448], [3.106, 0.014, -0.448], [3.106, 8.062, -0.448], [3.106, 4.988, -0.448], [3.106, 3.089, -0.448], [4.659, 7.475, 0.448], [4.659, 5.576, 0.448], [4.659, 2.501, 0.448], [4.659, 0.602, 0.448], [1.553, 7.475, 0.448], [1.553, 5.576, 0.448], [1.553, 2.501, 0.448], [1.553, 0.602, 0.448], [1.553, 0.014, 2.242], [1.553, 8.062, 2.242], [1.553, 4.988, 2.242], [1.553, 3.089, 2.242], [4.659, 0.014, 2.242], [4.659, 8.062, 2.242], [4.659, 4.988, 2.242], [4.659, 3.089, 2.242], [6.212, 7.475, 3.138], [6.212, 5.576, 3.138], [6.212, 2.501, 3.138], [6.212, 0.602, 3.138], [3.106, 7.475, 3.138], [3.106, 5.576, 3.138], [3.106, 2.501, 3.138], [3.106, 0.602, 3.138], [3.106, 0.014, 4.931], [3.106, 8.062, 4.931], [3.106, 4.988, 4.931], [3.106, 3.089, 4.931], [6.212, 0.014, 4.931], [6.212, 8.062, 4.931], [6.212, 4.988, 4.931], [6.212, 3.089, 4.931], [1.553, 7.473, 5.83], [1.553, 5.576, 5.834], [1.553, 2.501, 5.829], [1.553, 0.602, 5.826], [4.659, 7.473, 5.83], [4.659, 5.576, 5.834], [4.659, 2.501, 5.83], [4.659, 0.602, 5.826], [4.659, 9.966, 7.619], [1.553, 9.966, 7.619], [1.553, 4.992, 7.632], [4.659, 4.991, 7.632], [1.553, 3.092, 7.629], [4.659, 3.092, 7.629], [1.553, 8.063, 7.633], [4.659, 8.064, 7.633], [0.0, 0.605, 8.505], [3.105, 0.606, 8.504], [3.106, 7.469, 8.52], [-0.0, 7.469, 8.522], [0.0, 2.5, 8.519], [3.106, 2.5, 8.519], [6.212, 5.578, 8.53], [3.106, 5.578, 8.53], [3.105, 9.975, 10.308], [-0.0, 9.974, 10.309], [-0.0, 5.003, 10.345], [3.106, 5.002, 10.345], [3.106, 8.078, 10.338], [0.001, 3.11, 10.332], [3.106, 3.11, 10.332], [0.0, 8.078, 10.344], [4.658, 0.623, 11.125], [1.552, 0.62, 11.129], [4.657, 7.456, 11.194], [1.556, 7.451, 11.182], [1.554, 2.469, 11.192], [4.66, 2.469, 11.189], [4.658, 5.609, 11.184], [1.553, 5.608, 11.186], [1.545, 0.182, 13.356], [4.66, 0.162, 13.349], [4.657, 5.194, 13.427], [1.547, 5.188, 13.433], [6.205, 2.699, 13.97], [3.097, 2.698, 13.967], [3.099, 7.685, 14.208], [6.206, 7.676, 14.249], [3.094, 5.76, 16.795], [-0.03, 5.756, 16.835], [3.103, 9.231, 16.782], [-0.019, 9.234, 16.807], [-0.01, 2.518, 16.88], [3.107, 2.515, 16.882], [1.539, 4.208, 19.184], [1.546, 0.789, 19.088], [1.541, 7.43, 19.166], [4.64, 4.264, 19.269], [4.647, 0.863, 19.142], [4.638, 7.508, 19.142], [0.08, 5.71, 21.802], [0.051, 2.482, 21.594], [0.053, 9.206, 21.598], [3.122, 5.712, 21.809], [3.119, 2.482, 21.613], [3.126, 9.222, 21.621]]}}], "notes_on_the_results": {"notes": ["in cell 1 the thin contact has sheared, changed its structure or lost its order, as most atoms in its middle have left its crystal's sites, and the interface energy includes what that gained", "the learned potential has this contact's own cell up to 4% from r²SCAN's, so its choice of cells, and the strain energy that the interface energy rests on, are less sure"]}, "run_times": ["structure search with the learned potential PET-MAD, 5 runs (90 to 183 atoms): 411 to 630 s each on 16 vCPUs (AMD EPYC, Intel Xeon).", "r²SCAN relaxation in our DFT code, 4 runs (92 to 183 atoms): 129 to 308 s each on 16 vCPUs (AMD EPYC, Intel Xeon).", "r²SCAN single point in our DFT code (130 atoms): 199 s on 16 vCPUs (AMD EPYC).", "r²SCAN single point in our DFT code, 3 runs (92 to 183 atoms): 100 to 307 s each on 16 vCPUs (AMD EPYC, Intel Xeon)."]}